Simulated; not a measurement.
{"formula": "Ba2YInTe5", "space_group": "Cmc2_1", "property": "relaxed structure and ground state", "method": {"name": "BLYP", "program": "dft", "in_general": "The crystal is relaxed with density functional theory in a plane-wave PAW code, using BLYP, a GGA functional, with spin. DFT starts from a learned potential's guess (PET-MAD or PET-OMat) where that lies near the starting structure, and from the starting structure too where the guess goes far. A few collinear magnetic orders are tried wherever a moment survives, and the relaxation keeps the starting symmetry unless such an order lowers it. All this is at 0 K, for perfectly ordered crystals, without zero-point energy, spin–orbit coupling, a Hubbard U or long-range dispersion forces.", "caveats": ["Spin–orbit coupling, which is left out, may narrow this gap. In our tests on 257 tellurides, pooled over methods from PBE and r²SCAN to hybrids and G₀W₀, it took 0.2 eV off the gap in the median, and up to 0.6."]}, "structure": {"cell": {"a": 4.664, "b": 21.176, "c": 14.75}, "sites": [["Ba", "4a", 0, 0.1201, 0], ["Ba", "4a", 0, 0.1307, 0.3625], ["Y", "4a", 0, 0.2092, 0.6574], ["In", "4a", 0, 0.4417, 0.2462], ["Te", "4a", 0, 0.0526, 0.63], ["Te", "4a", 0, 0.2907, 0.0163], ["Te", "4a", 0, 0.3097, 0.3072], ["Te", "4a", 0, 0.3522, 0.6774], ["Te", "4a", 0, 0.497, 0.914]], "relaxed_in": "BLYP", "starting_structure": "a measured one from the Crystallography Open Database", "before_relaxation": {"space_group": "Cmc2_1", "cell": {"a": 4.514, "b": 20.087, "c": 14.093}, "sites": [["Ba", "4a", 0, 0.119, 0], ["Ba", "4a", 0, 0.1306, 0.3666], ["Y", "4a", 0, 0.2092, 0.6642], ["In", "4a", 0, 0.4444, 0.2483], ["Te", "4a", 0, 0.0492, 0.6314], ["Te", "4a", 0, 0.292, 0.0205], ["Te", "4a", 0, 0.31, 0.3173], ["Te", "4a", 0, 0.3569, 0.6813], ["Te", "4a", 0, 0.4957, 0.9205]]}}, "values": {"volume_Å3_per_atom": 40.46, "density_g_per_cm3": 5.09, "formation_energy_eV_per_atom": -1.396, "band_gap_eV": 0.75, "least_direct_gap_eV": 0.75, "magnetic_order": "none"}, "measured": ["Measured at 153 K: a = 4.514 Å, b = 20.087 Å and c = 14.093 Å (Yin et al., Inorganic Chemistry, 2012; COD 4330894). The relaxed volume is 14.0% larger. In the measured cell, the relaxed fractional coordinates put every atom within 0.10 Å of its measured place."], "notes_on_the_results": {"notes": ["Relaxed Ba₂YInTe₅: space group Cmc2_1, 18 atoms in the primitive cell, 40.46 Å³ per atom, 5.09 g/cm³", "Neighbours: Ba1 has 8 Te at 3.55 to 4.13 Å. Ba2 has 8 Te at 3.61 to 4.28 Å. Y has 6 Te at 3.04 to 3.34 Å [YTe₆ octahedron, angles 85 to 96°]. In has 4 Te (1 at 2.80, 2 at 2.90 and 1 at 2.93 Å) [InTe₄, with angles of 100, 103, 107 and 120°]. Te1 has 2 In at 2.90 Å (107° apart), 1 Y at 3.34 Å and 2 Ba at 4.13 and 4.28 Å. Te2 has 2 Y at 3.13 Å (96° apart) and 3 Ba (1 at 3.62 and 2 at 3.65 Å). Te3 has 1 In at 2.93 Å, 2 Y at 3.24 Å and 3 Ba (1 at 3.88 and 2 at 3.97 Å). Te4 has 1 Y at 3.04 Å and 4 Ba (2 at 3.55 and 2 at 3.61 Å). Te5 has 1 In at 2.80 Å and 4 Ba (2 at 3.65 and 2 at 3.72 Å).", "Formation energy: −1.396 eV per atom, from bcc Ba (space group Im-3m), hcp Y (space group P6_3/mmc), tetragonal In (space group I4/mmm) and trigonal Te (space group P3_121).", "Magnetism: no moments survive from a start with parallel spins.", "Band gap (BLYP): 0.75 eV, direct, at Γ. Spin–orbit coupling, which is left out, may narrow this gap. In our tests on 257 tellurides, pooled over methods from PBE and r²SCAN to hybrids and G₀W₀, it took 0.2 eV off the gap in the median, and up to 0.6."]}, "run_times": {"this_calculation": ["BLYP single point, 2 runs (18 atoms): 46 s (80 k-points) and 55 s (20 k-points, spin-polarised) on 4 vCPUs (AMD EPYC).", "BLYP relaxation, 2 runs (18 atoms): 20 s (81 k-points, 2 steps) and 54 s (40 k-points, 9 steps) on 16 vCPUs (Intel Xeon).", "BLYP single point with band energies (18 atoms, 40 k-points, bands at 66 k-points): 2.5 min on 16 vCPUs (Intel Xeon).", "BLYP single point with band energies (18 atoms, 40 k-points, bands at 16 k-points): 42 s on 4 vCPUs (AMD EPYC).", "Together these used 68 vCPU-minutes."]}}